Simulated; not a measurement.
{"subject": "A step of wet etching: the Si–Si bond of SiF₃–SiH₂CH₃, attacked in water by HO₂⁻, as an oxidant, with 3 further water molecules", "context": "The cluster is a free molecule that stands for one site of carbon-doped silicon, with no lattice to hold it. The etchant is met in the SC-1 clean. Clusters and etchants are crossed systematically, so this needn't be a workable etch, and one step's rate isn't a film's etch rate.", "cluster_smiles": "C[SiH2:2][Si:1](F)(F)F", "etchant_smiles": "[O-:3][OH:4]", "numbered_atoms": "1 is the centre, 2 leaves it, and 3 or an atom like it attacks, and parts from 4. Protons on N, O, S and halogens are free to move, so the names are of the starting forms.", "total_charge": -1, "method": {"search": "A learned potential (OrbMol-v2), with a correction for the solvent that we fitted to DFT, searched at random for the complexes, intermediates and saddles, with protons passing directly or by way of the other molecules. It kept only paths on which the named etchant breaks the named bond, though a water may bind the centre too, and which leave the cluster's other bonds whole. So an attack by another of the molecules, on another bond or on a capping group may be faster. Most of that search ran on a quicker network that we taught to copy the potential, which then refined the lowest. All structures are closed shells, so no path by way of radicals, or of the solid's own electrons and holes, was searched.", "structures_and_vibrations": "B3LYP-D4 in PySCF, in a C-PCM continuum of water with SMD's radii (but at least 2 Å for metals), then converged the lowest candidates, followed each saddle downhill to both its ends by relaxations in short steps, and gave the vibrations, by differences of its forces. Its basis is def2-SVP on H to F, and def2-TZVP on heavier atoms without the main groups' f functions, with diffuse functions on N, chalcogens and halogens. Every structure, vibration and energy here is from DFT or beyond. ", "energies": "Final energies are single points by PySCF, in the def2-TZVPD basis with density fitting, in SMD's continuum of water at 25 °C, with SMD18's radii for Br and I and at least 2 Å for each metal. Elements past Kr have def2's scalar-relativistic core potentials, and there is no other relativity, no spin–orbit coupling and no counterpoise correction. The second continuum is C-PCM, with 1.2 times the van der Waals radii (1.32 Å for H, and at least 2.4 Å for metals) and no surface tensions. The values in a vacuum are on the same structures. There most ions with two or more negative charges don't bind their last electrons, which only the basis holds in. CCSD(T) is a composite estimate of its basis limit in a vacuum, with ωB97M-V's solvation energy added: Hartree–Fock in quadruple zeta, MP2's correlation extrapolated from triple and quadruple zeta (both by PySCF), and Psi4's DLPNO-CCSD(T) less its local MP2 in triple zeta, with its normal cut-offs, but for a tight one on pairs and looser ones on triples. The bases are jun-cc-pV(n+d)Z for H, B to F and Al to Cl, cc-pwCVnZ for the d block, and aug-cc-pwCVnZ less its highest diffuse shell for the heavier p block, with core potentials from Cu on. The d block's outer cores and the heavier p block's d shells are correlated, and other cores are frozen. On 14 small reactions of ours, the local approximation was 0.014 eV (0.6% of their mean size) from canonical CCSD(T) on average, and at most 0.04 eV (3%), and bound every complex a little too weakly.", "charges_and_bond_orders": "Charges, Wiberg's bond orders (both in intrinsic atomic orbitals) and frontier levels are ωB97M-V's in SMD. Atoms are numbered by their lines in that point's own structure, and angles are in degrees.", "free_energies": "A free energy adds to each method's energy the zero-point and thermal terms of a rigid rotor and harmonic oscillator, with Grimme's free-rotor entropy for soft modes, at 1 mol/L. Each state is the lowest arrangement that was found for it, with no symmetry number or entropy of conformers, so values are for one bond. Changes of conformer and of hydrogen bonds, the moves of protons away from an intermediate's centre or within the reactants' and products' complexes, and a metal's uptake of water are all taken to be fast.", "barriers_and_rates": "The barrier is the largest rise in free energy along the path, from the separate reactants, their complex, or any intermediate that is reached before that rise's top. B3LYP-D4, with estimated thermal terms, judges which minima off the path are so reached. But where such a minimum seemed deep enough to raise the barrier, and its way in lay within about 30 kJ/mol of that top, ωB97M-V at 25 °C settles it for all methods. Every method's barrier is along the path that is lowest by ωB97M-V, which needn't be its own lowest. Rates are Eyring's, with no tunnelling or recrossing. The continuum is that of pure water at 25 °C at every temperature, which is a rough stand-in for a hot or concentrated bath, and its own entropy is counted in the energy. Bringing molecules together costs a gas's entropy here, so a barrier from the separate reactants probably grows too fast with temperature, by roughly 15 kJ/mol in 100 K, and these rates give no reliable activation energy."}, "known_errors": "These calculations missed their check against measurements, in every method. On 31 measured rates of molecules in water, ωB97M-V's barriers are 13 kJ/mol (17%) off on average, which is over a hundredfold in rate. It orders 49 of 53 clearly different pairs of molecules' rates rightly, but its differences are about as far off as the measured ones are large. Against 19 etch rates of Si, Ge and their compounds, each taken as one site's barrier, it's 27 kJ/mol (30%) off, and orders only 16 of 21 clear pairs rightly, so it doesn't predict selectivities. Its 22 activation energies are 30 kJ/mol (51%) too low on average. No molecule tested an oxidation, fluoride's attack on Si, or any bond of Si or Ge but Si–O, and nothing tested HfO₂, ZrO₂, a low-k film or any III–V compound but AlN. For Si–Si and Si–H bonds, ωB97M-V's barriers are 4 kJ/mol (5%) off on average against five etch rates of silicon, in baths with no oxidant. In our oxidations by peroxides, ωB97M-V is on average 14 kJ/mol (about 12% of the barrier) above CCSD(T) at 100 highest saddles whose O–O is over 1.7 Å, by up to 49, but on average level with it at 292 shorter ones. So a barrier with a long O–O is probably too high, and its choice between two mechanisms with unlike O–O lengths is unreliable. The products' complex is the lowest oxidised form that was found, which may lie further steps beyond the last saddle. In our own tests, three new searches in place of the one, with an earlier and less thorough way of following them up, moved 102 barriers by 4 kJ/mol (6%) on average, 13 of them by over 10, and by at most 26. Converging and vibrating the structures again in a triple-zeta basis on every atom moved 21 smaller cases' barriers by 1.2 kJ/mol (1.4%) on average, and by at most 4. The forces leave out the grid's response. Adding it, on a finer grid, moved 34 structures' free energies by 0.3 kJ/mol on average (0.4% of a typical barrier), and by at most 3.", "separate_reactants": {"about": "The zero of every level is the cluster alone at 1 mol/L, and the etchant together with its waters at 1 mol/L, each in the continuum. The etchant's waters are arranged as in a further search, for forms with fewer hydrogen bonds, whose softer vibrations lower the free energy. ", "cluster": {"centre": "Si3", "centre's_charge": 1.68, "centre's_neighbours": [{"atoms": "Si3–Si2", "group": "SiH₂(C), which leaves", "length_ang": 2.337, "bond_order": 0.92, "charge": 0.59}, {"atoms": "Si3–F4", "group": "F", "length_ang": 1.607, "bond_order": 0.65, "charge": -0.58, "hydrogen_bonds_accepted": 0, "angle_from_the_leaving_atom": 114}, {"atoms": "Si3–F5", "group": "F", "length_ang": 1.607, "bond_order": 0.64, "charge": -0.58, "hydrogen_bonds_accepted": 0, "angle_from_the_leaving_atom": 114}, {"atoms": "Si3–F6", "group": "F", "length_ang": 1.607, "bond_order": 0.64, "charge": -0.58, "hydrogen_bonds_accepted": 0, "angle_from_the_leaving_atom": 114}], "highest_filled_eV": -10.921, "lowest_empty_eV": 0.886}, "etchant_with_its_waters": {"molecules": "HO₂⁻ + 3 H₂O", "highest_filled_eV": -8.871, "imaginary_modes_counted_as_real_per_cm": ["54i"]}}, "mechanism": "oxidation in several steps", "lowest_path_found": [{"point": "the reactants' complex", "molecules": "Si₂CH₅F₃ + HO₂⁻ + 3 H₂O", "free_energy_at_25_C_kJ_per_mol": {"ωB97M-V": 28.3, "PBE0-D3(BJ)": 33.4, "r²SCAN-D4": 28.0, "LC-ωPBE-D3(BJ)": 33.4, "CCSD(T)": 33.7, "ωB97M-V in C-PCM": 31.1}, "energy_without_thermal_terms_by_ωB97M-V_kJ_per_mol": -31.0, "centre": "Si3", "centre's_charge": 1.64, "centre's_neighbours": [{"atoms": "Si3–Si2", "group": "SiH₂(C), which leaves", "length_ang": 2.332, "bond_order": 0.92, "charge": 0.59}, {"atoms": "Si3–F4", "group": "F", "length_ang": 1.626, "bond_order": 0.61, "charge": -0.59, "hydrogen_bonds_accepted": 0, "angle_from_the_leaving_atom": 108}, {"atoms": "Si3–F5", "group": "F", "length_ang": 1.61, "bond_order": 0.63, "charge": -0.58, "hydrogen_bonds_accepted": 0, "angle_from_the_leaving_atom": 117}, {"atoms": "Si3–F6", "group": "F", "length_ang": 1.61, "bond_order": 0.63, "charge": -0.57, "hydrogen_bonds_accepted": 0, "angle_from_the_leaving_atom": 120}], "imaginary_modes_counted_as_real_per_cm": ["12i"]}, {"point": "held point 1", "what": "No lower saddle was found for this part, in which Si3–O7 forms. In its place this is the structure relaxed with Si3–O7 held apart, from which DFT falls to the bonded side when it's let go.", "force_left_on_that_bond_eV_per_ang": 0.08, "free_energy_at_25_C_kJ_per_mol": {"ωB97M-V": 32.8, "PBE0-D3(BJ)": 37.5, "r²SCAN-D4": 31.1, "LC-ωPBE-D3(BJ)": 37.8, "CCSD(T)": 35.2, "ωB97M-V in C-PCM": 37.6}, "energy_without_thermal_terms_by_ωB97M-V_kJ_per_mol": -26.7, "centre": "Si3", "centre's_charge": 1.66, "centre's_neighbours": [{"atoms": "Si3–Si2", "group": "SiH₂(C), which leaves", "length_ang": 2.338, "bond_order": 0.92, "charge": 0.59}, {"atoms": "Si3–F4", "group": "F", "length_ang": 1.611, "bond_order": 0.64, "charge": -0.58, "hydrogen_bonds_accepted": 0, "angle_from_the_leaving_atom": 112}, {"atoms": "Si3–F5", "group": "F", "length_ang": 1.607, "bond_order": 0.64, "charge": -0.57, "hydrogen_bonds_accepted": 0, "angle_from_the_leaving_atom": 115}, {"atoms": "Si3–F6", "group": "F", "length_ang": 1.608, "bond_order": 0.64, "charge": -0.57, "hydrogen_bonds_accepted": 0, "angle_from_the_leaving_atom": 116}, {"atoms": "Si3–O7", "group": "O(O)", "length_ang": 3.367, "bond_order": 0, "charge": -0.56, "hydrogen_bonds_accepted": 3, "angle_from_the_leaving_atom": 70}]}, {"point": "intermediate 1", "what": "an adduct", "molecules": "Si₂CH₆O₂F₃⁻ + 3 H₂O", "free_energy_at_25_C_kJ_per_mol": {"ωB97M-V": -32.9, "PBE0-D3(BJ)": -27.6, "r²SCAN-D4": -36.8, "LC-ωPBE-D3(BJ)": -25.2, "CCSD(T)": -27.7, "ωB97M-V in C-PCM": -40.0}, "energy_without_thermal_terms_by_ωB97M-V_kJ_per_mol": -111.8, "centre": "Si3", "centre's_charge": 1.63, "centre's_neighbours": [{"atoms": "Si3–Si2", "group": "SiH₂(C), which leaves", "length_ang": 2.364, "bond_order": 0.85, "charge": 0.52}, {"atoms": "Si3–F4", "group": "F", "length_ang": 1.648, "bond_order": 0.59, "charge": -0.61, "hydrogen_bonds_accepted": 0, "angle_from_the_leaving_atom": 128}, {"atoms": "Si3–F5", "group": "F", "length_ang": 1.714, "bond_order": 0.49, "charge": -0.65, "hydrogen_bonds_accepted": 0, "angle_from_the_leaving_atom": 91}, {"atoms": "Si3–F6", "group": "F", "length_ang": 1.657, "bond_order": 0.57, "charge": -0.6, "hydrogen_bonds_accepted": 1, "angle_from_the_leaving_atom": 123}, {"atoms": "Si3–O8", "group": "O(O)", "length_ang": 1.779, "bond_order": 0.55, "charge": -0.56, "hydrogen_bonds_accepted": 1, "angle_from_the_leaving_atom": 85}]}, {"point": "saddle 1", "what": "Between the two ends of its descents, Si2–O7 forms, Si3–Si2 breaks and O7–O8 breaks.", "unstable_mode_per_cm": "405i", "that_mode_mostly_changes": ["O7–O8", "Si2–O7"], "free_energy_at_25_C_kJ_per_mol": {"ωB97M-V": 4.2, "PBE0-D3(BJ)": -3.6, "r²SCAN-D4": -36.3, "LC-ωPBE-D3(BJ)": 26.1, "CCSD(T)": -5.4, "ωB97M-V in C-PCM": -2.4}, "energy_without_thermal_terms_by_ωB97M-V_kJ_per_mol": -60.4, "centre": "Si3", "centre's_charge": 1.73, "centre's_neighbours": [{"atoms": "Si3–Si2", "group": "SiH₂(C), which leaves", "length_ang": 2.439, "bond_order": 0.66, "charge": 0.55}, {"atoms": "Si3–F4", "group": "F", "length_ang": 1.646, "bond_order": 0.57, "charge": -0.6, "hydrogen_bonds_accepted": 0, "angle_from_the_leaving_atom": 94}, {"atoms": "Si3–F5", "group": "F", "length_ang": 1.65, "bond_order": 0.56, "charge": -0.59, "hydrogen_bonds_accepted": 1, "angle_from_the_leaving_atom": 95}, {"atoms": "Si3–F6", "group": "F", "length_ang": 1.673, "bond_order": 0.55, "charge": -0.61, "hydrogen_bonds_accepted": 0, "angle_from_the_leaving_atom": 168}, {"atoms": "Si3–O7", "group": "O(O)", "length_ang": 1.677, "bond_order": 0.72, "charge": -0.58, "hydrogen_bonds_accepted": 0, "angle_from_the_leaving_atom": 75}], "other_changing_bonds": [{"atoms": "Si2–O7", "length_ang": 2.574, "bond_order": 0.16}, {"atoms": "O7–O8", "length_ang": 1.639, "bond_order": 0.77}]}, {"point": "the products' complex", "molecules": "Si₂CH₆O₂F₃⁻ + 3 H₂O", "free_energy_at_25_C_kJ_per_mol": {"ωB97M-V": -600.7, "PBE0-D3(BJ)": -570.2, "r²SCAN-D4": -588.4, "LC-ωPBE-D3(BJ)": -587.7, "CCSD(T)": -606.2, "ωB97M-V in C-PCM": -606.0}, "energy_without_thermal_terms_by_ωB97M-V_kJ_per_mol": -685.8, "centre": "Si3", "centre's_charge": 1.99, "centre's_neighbours": [{"atoms": "Si3–Si2", "group": "SiH₂(C)(O), which leaves", "length_ang": 3.069, "bond_order": 0, "charge": 1.23}, {"atoms": "Si3–F4", "group": "F", "length_ang": 1.717, "bond_order": 0.49, "charge": -0.65, "hydrogen_bonds_accepted": 0}, {"atoms": "Si3–F5", "group": "F", "length_ang": 1.642, "bond_order": 0.59, "charge": -0.6, "hydrogen_bonds_accepted": 0}, {"atoms": "Si3–F6", "group": "F", "length_ang": 1.712, "bond_order": 0.48, "charge": -0.63, "hydrogen_bonds_accepted": 1}, {"atoms": "Si3–O7", "group": "OH", "length_ang": 1.678, "bond_order": 0.68, "charge": -0.89, "hydrogen_bonds_accepted": 1}, {"atoms": "Si3–O8", "group": "O(Si)", "length_ang": 1.65, "bond_order": 0.69, "charge": -1.02, "hydrogen_bonds_accepted": 0}], "imaginary_modes_counted_as_real_per_cm": ["21i"]}], "barrier": {"at_25_C_kJ_per_mol": {"ωB97M-V": 37.2, "PBE0-D3(BJ)": 37.5, "r²SCAN-D4": 31.1, "LC-ωPBE-D3(BJ)": 51.3, "CCSD(T)": 35.2, "ωB97M-V in C-PCM": 37.6}, "range_over_the_methods_kJ_per_mol": 20.2, "that_range_as_percent_of_ωB97M-V's_barrier": 54, "by_ωB97M-V_it_runs": "from intermediate 1 to saddle 1", "its_parts_by_ωB97M-V_kJ_per_mol": {"energy_in_a_vacuum": 34.1, "the_continuum": 17.3, "zero_point_energy": -9.0, "thermal_enthalpy": 2.9, "minus_T_times_entropy": -8.2}, "the_same_rise_by_the_structures'_B3LYP-D4_kJ_per_mol": 23.0}, "rates": [{"celsius": 25, "barrier_by_ωB97M-V_kJ_per_mol": 37.2, "log10_of_the_rate_per_second_with_1_mol_per_L_of_etchant": {"ωB97M-V": 6.3, "PBE0-D3(BJ)": 6.2, "r²SCAN-D4": 7.3, "LC-ωPBE-D3(BJ)": 3.8, "CCSD(T)": 6.6, "ωB97M-V in C-PCM": 6.2}}, {"celsius": 80, "barrier_by_ωB97M-V_kJ_per_mol": 42.7, "log10_of_the_rate_per_second_with_1_mol_per_L_of_etchant": {"ωB97M-V": 6.5, "PBE0-D3(BJ)": 5.8, "r²SCAN-D4": 6.8, "LC-ωPBE-D3(BJ)": 5.4, "CCSD(T)": 6.2, "ωB97M-V in C-PCM": 5.8}}], "another_path": {"mechanism": "oxidation in several steps", "points": ["the reactants' complex", {"point": "held point 2", "what": "No lower saddle was found for this part, in which Si3–O10 forms and H20 moves from O10 to O8. In its place this is the structure relaxed with Si3–O10 held apart, from which DFT falls to the bonded side when it's let go.", "force_left_on_that_bond_eV_per_ang": 0.11, "free_energy_at_25_C_kJ_per_mol": {"ωB97M-V": 36.2, "PBE0-D3(BJ)": 39.1, "r²SCAN-D4": 34.7, "LC-ωPBE-D3(BJ)": 40.1, "CCSD(T)": 38.5, "ωB97M-V in C-PCM": 41.8}, "energy_without_thermal_terms_by_ωB97M-V_kJ_per_mol": -25.7, "centre": "Si3", "centre's_charge": 1.66, "centre's_neighbours": [{"atoms": "Si3–Si2", "group": "SiH₂(C), which leaves", "length_ang": 2.341, "bond_order": 0.92, "charge": 0.59}, {"atoms": "Si3–F4", "group": "F", "length_ang": 1.61, "bond_order": 0.64, "charge": -0.58, "hydrogen_bonds_accepted": 0, "angle_from_the_leaving_atom": 113}, {"atoms": "Si3–F5", "group": "F", "length_ang": 1.611, "bond_order": 0.63, "charge": -0.57, "hydrogen_bonds_accepted": 1, "angle_from_the_leaving_atom": 116}, {"atoms": "Si3–F6", "group": "F", "length_ang": 1.606, "bond_order": 0.64, "charge": -0.58, "hydrogen_bonds_accepted": 0, "angle_from_the_leaving_atom": 115}, {"atoms": "Si3–O10", "group": "OH₂", "length_ang": 3.366, "bond_order": 0, "charge": -0.85, "hydrogen_bonds_accepted": 0, "angle_from_the_leaving_atom": 74}]}, {"point": "intermediate 2", "what": "an adduct", "molecules": "Si₂CH₆OF₃⁻ + H₂O₂ + 2 H₂O", "free_energy_at_25_C_kJ_per_mol": {"ωB97M-V": -44.7, "PBE0-D3(BJ)": -39.9, "r²SCAN-D4": -43.3, "LC-ωPBE-D3(BJ)": -41.7, "CCSD(T)": -35.8, "ωB97M-V in C-PCM": -48.1}, "energy_without_thermal_terms_by_ωB97M-V_kJ_per_mol": -129.1, "centre": "Si3", "centre's_charge": 1.63, "centre's_neighbours": [{"atoms": "Si3–Si2", "group": "SiH₂(C), which leaves", "length_ang": 2.344, "bond_order": 0.88, "charge": 0.5}, {"atoms": "Si3–F4", "group": "F", "length_ang": 1.789, "bond_order": 0.42, "charge": -0.63, "hydrogen_bonds_accepted": 1, "angle_from_the_leaving_atom": 88}, {"atoms": "Si3–F5", "group": "F", "length_ang": 1.652, "bond_order": 0.59, "charge": -0.61, "hydrogen_bonds_accepted": 0, "angle_from_the_leaving_atom": 123}, {"atoms": "Si3–F6", "group": "F", "length_ang": 1.715, "bond_order": 0.48, "charge": -0.66, "hydrogen_bonds_accepted": 0, "angle_from_the_leaving_atom": 94}, {"atoms": "Si3–O9", "group": "OH", "length_ang": 1.678, "bond_order": 0.7, "charge": -0.9, "hydrogen_bonds_accepted": 1, "angle_from_the_leaving_atom": 121}]}, {"point": "saddle 2", "what": "Between the two ends of its descents, Si3–O7 forms, H18 moves from O7 to O9 and H23 moves from O9 to O11.", "unstable_mode_per_cm": "1008i", "that_mode_mostly_changes": ["O7–H18", "O9–H18", "O11–H23", "O9–H23"], "free_energy_at_25_C_kJ_per_mol": {"ωB97M-V": 28.8, "PBE0-D3(BJ)": 32.4, "r²SCAN-D4": 14.3, "LC-ωPBE-D3(BJ)": 30.1, "CCSD(T)": 45.3, "ωB97M-V in C-PCM": 23.6}, "energy_without_thermal_terms_by_ωB97M-V_kJ_per_mol": -39.9, "centre": "Si3", "centre's_charge": 1.6, "centre's_neighbours": [{"atoms": "Si3–Si2", "group": "SiH₂(C), which leaves", "length_ang": 2.38, "bond_order": 0.82, "charge": 0.48}, {"atoms": "Si3–F4", "group": "F", "length_ang": 1.726, "bond_order": 0.48, "charge": -0.62, "hydrogen_bonds_accepted": 1, "angle_from_the_leaving_atom": 170}, {"atoms": "Si3–F5", "group": "F", "length_ang": 1.716, "bond_order": 0.49, "charge": -0.65, "hydrogen_bonds_accepted": 0, "angle_from_the_leaving_atom": 93}, {"atoms": "Si3–F6", "group": "F", "length_ang": 1.696, "bond_order": 0.51, "charge": -0.65, "hydrogen_bonds_accepted": 0, "angle_from_the_leaving_atom": 98}, {"atoms": "Si3–O7", "group": "O(O)", "length_ang": 2.009, "bond_order": 0.36, "charge": -0.47, "hydrogen_bonds_accepted": 1, "angle_from_the_leaving_atom": 85}, {"atoms": "Si3–O11", "group": "OH", "length_ang": 1.828, "bond_order": 0.49, "charge": -0.84, "hydrogen_bonds_accepted": 1, "angle_from_the_leaving_atom": 90}], "other_changing_bonds": [{"atoms": "O7–H18", "length_ang": 1.265, "bond_order": 0.37}, {"atoms": "O9–H18", "length_ang": 1.164, "bond_order": 0.47}, {"atoms": "O9–H23", "length_ang": 1.132, "bond_order": 0.5}, {"atoms": "O11–H23", "length_ang": 1.308, "bond_order": 0.34}]}, {"point": "intermediate 3", "what": "an adduct", "molecules": "Si₂CH₈O₃F₃⁻ + 2 H₂O", "free_energy_at_25_C_kJ_per_mol": {"ωB97M-V": -11.6, "PBE0-D3(BJ)": 0.5, "r²SCAN-D4": -15.2, "LC-ωPBE-D3(BJ)": -1.4, "CCSD(T)": -1.3, "ωB97M-V in C-PCM": -17.8}, "energy_without_thermal_terms_by_ωB97M-V_kJ_per_mol": -91.4, "centre": "Si3", "centre's_charge": 1.61, "centre's_neighbours": [{"atoms": "Si3–Si2", "group": "SiH₂(C), which leaves", "length_ang": 2.382, "bond_order": 0.82, "charge": 0.49}, {"atoms": "Si3–F4", "group": "F", "length_ang": 1.69, "bond_order": 0.52, "charge": -0.64, "hydrogen_bonds_accepted": 0, "angle_from_the_leaving_atom": 99}, {"atoms": "Si3–F5", "group": "F", "length_ang": 1.696, "bond_order": 0.51, "charge": -0.64, "hydrogen_bonds_accepted": 0, "angle_from_the_leaving_atom": 95}, {"atoms": "Si3–F6", "group": "F", "length_ang": 1.705, "bond_order": 0.5, "charge": -0.61, "hydrogen_bonds_accepted": 0, "angle_from_the_leaving_atom": 168}, {"atoms": "Si3–O8", "group": "O(O)", "length_ang": 1.796, "bond_order": 0.53, "charge": -0.55, "hydrogen_bonds_accepted": 1, "angle_from_the_leaving_atom": 84}, {"atoms": "Si3–O9", "group": "OH₂", "length_ang": 2.119, "bond_order": 0.28, "charge": -0.71, "hydrogen_bonds_accepted": 0, "angle_from_the_leaving_atom": 86}]}, {"point": "saddle 3", "what": "Between the two ends of its descents, Si3–O11 breaks.", "unstable_mode_per_cm": "56i", "that_mode_mostly_changes": ["Si3–O11"], "free_energy_at_25_C_kJ_per_mol": {"ωB97M-V": -8.7, "PBE0-D3(BJ)": 4.1, "r²SCAN-D4": -10.1, "LC-ωPBE-D3(BJ)": 3.1, "CCSD(T)": 1.3, "ωB97M-V in C-PCM": -13.5}, "energy_without_thermal_terms_by_ωB97M-V_kJ_per_mol": -87.4, "centre": "Si3", "centre's_charge": 1.61, "centre's_neighbours": [{"atoms": "Si3–Si2", "group": "SiH₂(C), which leaves", "length_ang": 2.376, "bond_order": 0.83, "charge": 0.51}, {"atoms": "Si3–F4", "group": "F", "length_ang": 1.686, "bond_order": 0.53, "charge": -0.61, "hydrogen_bonds_accepted": 0, "angle_from_the_leaving_atom": 161}, {"atoms": "Si3–F5", "group": "F", "length_ang": 1.669, "bond_order": 0.55, "charge": -0.63, "hydrogen_bonds_accepted": 0, "angle_from_the_leaving_atom": 102}, {"atoms": "Si3–F6", "group": "F", "length_ang": 1.693, "bond_order": 0.51, "charge": -0.64, "hydrogen_bonds_accepted": 0, "angle_from_the_leaving_atom": 93}, {"atoms": "Si3–O7", "group": "O(O)", "length_ang": 1.789, "bond_order": 0.54, "charge": -0.55, "hydrogen_bonds_accepted": 1, "angle_from_the_leaving_atom": 85}, {"atoms": "Si3–O11", "group": "OH₂", "length_ang": 2.467, "bond_order": 0.16, "charge": -0.77, "hydrogen_bonds_accepted": 0, "angle_from_the_leaving_atom": 85}]}, "intermediate 1", "saddle 1", "the products' complex"], "barrier_at_25_C_kJ_per_mol": {"ωB97M-V": 73.4, "PBE0-D3(BJ)": 72.2, "r²SCAN-D4": 57.6, "LC-ωPBE-D3(BJ)": 71.8, "CCSD(T)": 81.1, "ωB97M-V in C-PCM": 71.7}}, "net_reaction": {"about": "That bond's reaction with the neutral reagent, between separate molecules in the continuum with no explicit water, each at 1 mol/L but for water, which is pure. The path's own products may differ from these, as by taking up water. Against eight measured equilibria, ωB97M-V's net reactions are 28 kJ/mol (109%) too favourable for the four in which HF replaces a borate's OH, and 6 (47%) off on average for the rest.", "smiles": "C[SiH2][Si](F)(F)F + OO >> C[SiH2]O[Si](F)(F)F + O", "free_energy_at_25_C_kJ_per_mol": {"ωB97M-V": -545.6, "PBE0-D3(BJ)": -521.9, "r²SCAN-D4": -539.0, "LC-ωPBE-D3(BJ)": -534.7, "CCSD(T)": -559.4, "ωB97M-V in C-PCM": -548.1}, "energy_without_thermal_terms_by_ωB97M-V_kJ_per_mol": -562.6}, "other_saddles_or_held_points": {"about": "These are the structures' own B3LYP-D4 energies, with no thermal terms, above the reactants' complex. None is on the paths above.", "list": [{"between": ["intermediate 2", "an adduct"], "is_a_saddle": true, "energy_kJ_per_mol": -13.7, "changing_bonds_ang": ["O–H 1.29", "O–H 1.13", "O–H 1.32", "O–H 1.15"]}, {"between": ["intermediate 2", "intermediate 1"], "is_a_saddle": true, "energy_kJ_per_mol": -5.3, "changing_bonds_ang": ["Si–O 1.95", "Si–O 1.82", "O–H 1.37", "O–H 1.10", "O–H 1.04", "O–H 1.50"]}, {"between": ["an intermediate with the bond whole", "an adduct"], "is_a_saddle": true, "energy_kJ_per_mol": -2.8, "changing_bonds_ang": ["Si–O 2.21", "Si–O 2.17"]}, {"between": ["intermediate 1", "an adduct"], "is_a_saddle": true, "energy_kJ_per_mol": 5.9, "changing_bonds_ang": ["Si–O 2.26"]}, {"between": ["the reactants' complex", "an adduct"], "is_a_saddle": false, "energy_kJ_per_mol": 6.3, "changing_bonds_ang": ["Si–O 3.37"]}, {"between": ["intermediate 1", "an adduct"], "is_a_saddle": true, "energy_kJ_per_mol": 14.3, "changing_bonds_ang": ["O–H 1.10", "O–H 1.23", "O–H 1.19", "O–H 1.04", "O–H 1.38", "O–H 1.45", "O–H 1.06", "O–H 1.48"]}]}, "starts_in_the_search": 6097, "doubts": ["Some of these results are doubtful; see the notes after them."], "series": ["SiF₃ bound to a substituted Si, in which what changes is the group that leaves", "SiF₃–SiH₂CH₃ with each etchant"], "structures_ang": {"the separate cluster": ["C 1.265 -0.361 1.162", "Si 0.068 0.834 0.375", "Si -1.161 -0.265 -1.282", "F -2.265 0.652 -2.006", "F -0.260 -0.838 -2.483", "F -1.983 -1.541 -0.752", "H 1.856 0.158 1.933", "H 0.724 -1.195 1.637", "H 1.955 -0.772 0.408", "H -0.937 1.368 1.327", "H 0.738 1.961 -0.320"], "the reactants' complex": ["C -0.326 -2.731 0.647", "Si 0.335 -1.276 1.616", "Si -1.339 0.327 1.870", "F -1.783 0.354 3.434", "F -2.754 0.018 1.165", "F -1.015 1.886 1.635", "O -0.879 0.443 -0.701", "O 0.343 0.878 -1.365", "O -0.469 2.679 -3.097", "O 1.658 2.470 0.304", "O 1.683 -1.259 -2.143", "H -0.628 -2.427 -0.366", "H 0.453 -3.505 0.562", "H -1.198 -3.170 1.158", "H 1.506 -0.631 0.984", "H 0.715 -1.688 2.994", "H 1.146 1.854 -0.301", "H -1.156 -0.331 -1.220", "H -0.159 1.996 -2.422", "H -0.510 3.511 -2.604", "H 1.043 2.647 1.031", "H 1.179 -0.453 -1.812", "H 2.154 -1.591 -1.366"], "held point 1": ["C -2.174 -0.158 1.658", "Si -1.705 1.277 0.565", "Si 0.489 1.951 1.010", "F 0.553 3.254 1.956", "F 1.395 0.881 1.796", "F 1.366 2.377 -0.269", "O 0.480 -0.891 -0.797", "O -0.603 -1.722 -1.325", "O 2.683 -2.067 -1.705", "O 0.994 -2.147 1.475", "O 0.756 0.792 -2.831", "H -2.069 0.115 2.719", "H -1.534 -1.028 1.452", "H -3.223 -0.437 1.471", "H -1.800 0.980 -0.883", "H -2.530 2.480 0.850", "H -1.322 -1.081 -1.459", "H 2.837 -1.688 -2.582", "H 1.842 -1.624 -1.381", "H 1.115 -1.452 2.137", "H 0.792 -1.644 0.628", "H 0.665 0.184 -2.037", "H 0.993 1.648 -2.447"], "intermediate 1": ["C -0.320 2.110 -1.119", "Si -0.822 2.068 0.694", "Si 0.714 0.739 1.905", "F 0.633 0.279 3.485", "F 1.607 2.135 2.343", "F 2.083 0.089 1.234", "O 0.195 -1.978 1.717", "O -0.279 -0.637 1.370", "O -1.961 -1.240 -0.678", "O 1.831 -2.245 -0.454", "O 0.049 -1.682 -2.471", "H -0.336 1.094 -1.544", "H 0.700 2.510 -1.228", "H -1.005 2.743 -1.707", "H -2.222 1.570 0.809", "H -0.829 3.457 1.237", "H -1.399 -0.994 0.099", "H -0.731 -1.514 -1.883", "H -2.402 -2.063 -0.418", "H 0.770 -2.189 0.933", "H 2.244 -1.400 -0.208", "H 0.232 -0.827 -2.890", "H 1.246 -2.025 -1.222"], "saddle 1": ["C 1.667 2.116 -2.341", "Si 0.816 1.697 -0.712", "Si -0.553 -0.288 -1.079", "F -1.334 0.364 -2.372", "F 0.685 -1.223 -1.642", "F -1.614 -1.580 -1.017", "O -0.715 0.061 0.554", "O -1.615 -0.872 1.558", "O 0.641 -2.053 2.614", "O 2.447 -2.213 0.499", "O -3.556 1.097 1.872", "H 2.300 3.012 -2.225", "H 2.306 1.282 -2.673", "H 0.924 2.316 -3.129", "H -0.006 2.864 -0.283", "H 1.859 1.490 0.332", "H -1.983 -1.501 0.906", "H -0.206 -1.672 2.278", "H 0.404 -2.928 2.954", "H 1.948 -1.935 -0.286", "H 1.795 -2.161 1.236", "H -2.878 0.390 1.775", "H -3.333 1.737 1.179"], "the products' complex": ["C 0.213 0.377 -2.420", "Si 1.715 -0.037 -1.406", "Si 0.943 1.366 1.212", "F 1.312 2.579 0.054", "F 2.061 2.032 2.215", "F 0.570 0.240 2.447", "O -0.655 1.876 1.259", "O 1.431 0.149 0.210", "O -2.596 0.055 0.555", "O -1.460 -2.350 -0.108", "O 0.389 -2.497 1.980", "H -0.643 -0.248 -2.117", "H 0.414 0.193 -3.489", "H -0.067 1.435 -2.298", "H 2.881 0.787 -1.823", "H 2.083 -1.465 -1.590", "H -1.871 -1.473 0.096", "H -0.830 2.625 0.669", "H -1.914 0.701 0.859", "H -3.197 -0.049 1.308", "H -1.071 -2.246 -0.989", "H 0.522 -1.546 2.157", "H -0.232 -2.503 1.217"], "held point 2": ["C 0.475 -1.914 -1.731", "Si -0.673 -1.785 -0.268", "Si 0.519 -1.979 1.737", "F 0.049 -3.241 2.619", "F 0.377 -0.744 2.762", "F 2.101 -2.198 1.571", "O -0.106 3.501 -0.151", "O -0.568 2.111 -0.170", "O -1.474 1.652 2.268", "O 1.685 0.797 0.231", "O -0.648 1.460 -2.722", "H 1.030 -2.865 -1.705", "H 1.194 -1.083 -1.735", "H -0.113 -1.878 -2.663", "H -1.411 -0.505 -0.192", "H -1.649 -2.905 -0.228", "H -0.936 4.003 -0.201", "H -0.921 0.928 2.596", "H -1.131 1.824 1.337", "H 0.824 1.302 0.094", "H 1.977 1.051 1.118", "H 0.015 0.762 -2.822", "H -0.615 1.703 -1.744"], "intermediate 2": ["C 2.948 -0.197 0.379", "Si 1.378 -1.216 0.535", "Si -0.006 -1.182 -1.356", "F -1.266 -1.986 -0.372", "F -0.134 -2.458 -2.398", "F 1.194 -0.490 -2.367", "O -3.127 0.417 0.230", "O -3.241 -0.821 0.962", "O -1.026 0.112 -1.670", "O 0.069 2.444 -0.648", "O -1.307 1.785 1.634", "H 2.699 0.853 0.151", "H 3.534 -0.217 1.311", "H 3.581 -0.579 -0.438", "H 1.733 -2.629 0.869", "H 0.590 -0.716 1.703", "H -2.531 -1.367 0.541", "H -0.730 2.068 0.879", "H -1.851 0.134 -1.140", "H -0.259 1.648 -1.130", "H 1.029 2.322 -0.587", "H -2.497 0.951 0.799", "H -0.780 1.124 2.110"], "saddle 2": ["C -1.255 -0.143 2.536", "Si -1.879 0.759 0.996", "Si -0.409 0.829 -0.875", "F 0.872 0.916 -2.028", "F -0.691 2.499 -1.152", "F -1.529 0.385 -2.069", "O 0.992 1.377 0.456", "O 2.151 2.071 -0.089", "O 1.771 -0.804 1.084", "O 0.907 -2.345 -2.836", "O 0.050 -0.918 -0.597", "H -2.020 -0.162 3.329", "H -0.987 -1.184 2.295", "H -0.357 0.352 2.940", "H -2.298 2.130 1.437", "H -3.170 0.095 0.608", "H 2.100 1.798 -1.030", "H 1.488 0.314 0.928", "H 1.446 -1.083 1.955", "H 1.343 -1.749 -3.465", "H 0.148 -2.698 -3.328", "H 0.351 -1.385 -1.411", "H 0.976 -1.052 0.317"], "intermediate 3": ["C -0.543 -2.362 0.091", "Si -1.746 -0.923 0.287", "Si -0.774 1.248 0.419", "F -1.745 2.034 -0.720", "F -1.725 1.741 1.734", "F 0.207 2.629 0.616", "O 1.616 1.375 -1.121", "O 0.419 0.589 -0.751", "O 0.455 0.432 1.940", "O 2.941 0.110 0.959", "O -0.473 -0.030 -3.271", "H -0.035 -2.311 -0.885", "H 0.229 -2.328 0.876", "H -1.060 -3.333 0.159", "H -2.551 -1.178 1.525", "H -2.743 -1.015 -0.830", "H -0.193 0.195 -2.352", "H -1.438 -0.084 -3.223", "H 0.507 1.005 2.721", "H 3.139 -0.814 0.744", "H 1.395 0.270 1.646", "H 1.438 2.225 -0.667", "H 2.681 0.523 0.104"], "saddle 3": ["C -0.152 1.767 1.270", "Si 0.923 1.504 -0.252", "Si 1.344 -0.721 -0.972", "F 1.142 -2.364 -1.286", "F 2.992 -0.702 -1.235", "F 0.940 -0.378 -2.581", "O 1.413 -1.093 0.776", "O 1.944 -2.405 1.188", "O -1.034 -1.422 1.975", "O -2.453 1.248 -1.776", "O -1.103 -0.986 -0.811", "H -1.150 1.327 1.123", "H 0.301 1.300 2.158", "H -0.277 2.844 1.472", "H 2.239 2.176 -0.003", "H 0.309 2.285 -1.373", "H 1.655 -2.975 0.448", "H -0.108 -1.271 1.668", "H -1.324 -1.118 0.134", "H -1.792 1.957 -1.835", "H -3.120 1.591 -1.160", "H -1.612 -0.194 -1.101", "H -1.078 -2.370 2.173"]}, "notes_on_the_results": {"doubts": ["Another path's highest level is nearly as low, and its barrier differs by over 10 kJ/mol. Which of the two is taken is uncertain."]}, "run_times": ["search by a learned potential (OrbMol-v2) plus a model of solvation, 4 runs (11 to 23 atoms): 44 to 1,413 s each on 16 vCPUs (AMD EPYC, Intel Xeon).", "convergence of saddles, with the descents to their ends, by B3LYP-D4 in C-PCM water, in PySCF, 12 runs (23 atoms): 244 to 710 s each on 8 vCPUs (AMD EPYC, Intel Xeon).", "relaxation of the lowest candidates by B3LYP-D4 in C-PCM water, in PySCF, 6 runs (23 atoms): 281 to 428 s each on 8 vCPUs (AMD EPYC, Intel Xeon).", "vibrations by B3LYP-D4 in C-PCM water, in PySCF, 10 runs (23 atoms): 513 to 755 s each on 16 vCPUs (AMD EPYC, Intel Xeon).", "def2-TZVPD single points in PySCF, in four functionals in SMD water, and in ωB97M-V also in C-PCM and a vacuum, 19 runs (3 to 23 atoms): 18 to 1,244 s each on 4 vCPUs (AMD EPYC, Intel Xeon).", "relaxation of the lowest candidates by B3LYP-D4 in C-PCM water, in PySCF, 5 runs (3 to 12 atoms): 17 to 229 s each on 4 vCPUs (AMD EPYC, Intel Xeon).", "vibrations by B3LYP-D4 in C-PCM water, in PySCF, 5 runs (3 to 12 atoms): 7 to 262 s each on 4 vCPUs (AMD EPYC).", "search by a learned potential (OrbMol-v2) plus a model of solvation, 2 runs (3 to 4 atoms): 10 to 60 s each on 4 vCPUs (AMD EPYC)."]}